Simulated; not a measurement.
{"formula": "LiGeBO4", "space_group": "I-4", "property": "orbital make-up of the electronic states", "method": {"name": "r²SCAN, with Löwdin's projections of the states", "program": "our DFT code", "known_error": "In our tests on 61 crystals, our DFT code and VASP agreed within 0.05 eV on a centre and 1 point on a share nine times in ten, but another choice of orbitals often changes a share by 10 to 60% of itself, and typically moves a centre by 0.1 eV, or by 0.3 for an early metal's d and 0.7 for a metal's p."}, "notes": ["Our DFT code projects the states on free atoms' orbitals, made orthogonal by Löwdin's method, and our own script averages over energy, so counts and shares are approximate.", "A shell's centre is the mean energy of the middle 80% of its filled states, over all its element's atoms, and its marks are the means around their 10% and 90% points. Its count includes its share of the bonds, so a formally empty shell has one too.", "What a shell has below the lowest energy that is counted, as in the 2s bands of N, O and F, is left out, so its count can be short.", "Energies are from the valence-band top, and states are counted down to −12 eV, or −17 for Ge 4s. A shell may have gaps between its marks, so its centre is a mean and needn't be a level. Weight in a distant band can pull a mark far out, and the centre too.", "The shares of the highest filled and the lowest empty state are means over any states that are degenerate with them. Those within 0.3 eV can differ, since a flatter band nearby can outweigh that state.", "The remaining notes are on the crystal's structure and ground state.", "The gap in r²SCAN is typically 20 to 30% too narrow, by our tests."], "caution": "Some of these results are doubtful; see the notes after them.", "values": {"filled_shells": {"Ge 4s": {"electrons_per_atom": 0.6, "centre_eV": -7.5, "lower_mark_eV": -8.4, "upper_mark_eV": -3.5}, "Ge 4p": {"electrons_per_atom": 1.0, "centre_eV": -4.22, "lower_mark_eV": -6.3, "upper_mark_eV": -1.5}, "B 2p": {"electrons_per_atom": 1.0, "centre_eV": -4.85, "lower_mark_eV": -7.0, "upper_mark_eV": -2.6}, "O 2p": {"electrons_per_atom": 5.0, "centre_eV": -2.42, "lower_mark_eV": -6.4, "upper_mark_eV": -0.3}}, "shares_within_0.3_eV_of_the_valence_band_top_percent": {"O 2p": 98, "Ge 4p": 1, "the rest": 2}, "shares_within_0.3_eV_of_the_conduction_band_bottom_percent": {"Ge 4s": 24, "O 2p": 17, "Ge 4p": 1, "the rest": 58}, "shares_of_the_highest_filled_state_percent": {"O 2p": 98, "the rest": 2}, "shares_of_the_lowest_empty_state_percent": {"Ge 4s": 23, "O 2p": 15, "the rest": 63}}, "structure": {"cell": {"a": 4.496, "c": 6.909}, "sites": [["Li", "2a", 0, 0, 0], ["Ge", "2b", 0, 0, 0.5], ["B", "2c", 0, 0.5, 0.25], ["O", "8g", 0.1706, 0.287, 0.3679]], "relaxed_in": "r²SCAN", "starting_structure": "a measured one from the Crystallography Open Database"}, "ground_state": {"method": "r²SCAN", "program": "our DFT code", "energy_above_hull_meV_per_atom": 0, "magnetic_order": "none"}, "notes_on_the_results": {"notes": ["The rest of the states lies in shells that aren't named, such as most elements' outer s, or in no orbital, as between the atoms. At the conduction-band bottom it is so large that the named shells are a poor description. Most metals' empty p shells aren't projected on, so their neighbours' counts and shares take in part of that weight."]}, "run_times": {"this_property": ["Our DFT code, r²SCAN single point with density of states (7 atoms, 7×7×7 k-mesh, 16×16×16 k-mesh for the density of states): 11 s on 16 vCPUs (AMD EPYC)."]}}